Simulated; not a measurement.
{"formula": "LaCu2InO4", "space_group": "P-3m1", "property": "electric field gradients and quadrupole couplings", "method": {"name": "r²SCAN", "program": "dft", "known_error": "In our tests on 74 crystals, 83 quadrupole couplings of various elements lay typically 10% from the measured ones, and within 25% four times in five, though small ones can be far off."}, "notes": ["The gradients are for atoms at rest. Vzz is the tensor's principal value of largest size. A coupling is the size of eQVzz/h, for the isotope's tabulated quadrupole moment Q (Stone, IAEA, INDC(NDS)-0833, 2021). A site's number counts its element's sites in the structure's order.", "Spin–orbit coupling is left out, which can move the gradients at and beside In. In our tests it moved some heavy elements' by next to nothing, and Bi's in Bi₂Se₃ by over half.", "The remaining notes are on the crystal's structure and ground state.", "r²SCAN binds monovalent Cu in oxides too weakly against divalent Cu and the metal, by about 0.1 eV for each Cu atom in our test against measurement. So it makes Cu₂O unstable against CuO and Cu, though the real one is stable.", "r²SCAN puts Cu's and Ag's filled d levels too high, so such a compound's gap is typically 0.8 to 1.5 eV too narrow, and can close."], "structure": {"cell": {"a": 3.607, "c": 11.379}, "sites": [["La", "1a", 0, 0, 0], ["Cu", "2d", "1/3", "2/3", 0.2604], ["In", "1b", 0, 0, 0.5], ["O", "2d", "1/3", "2/3", 0.1021], ["O", "2d", "1/3", "2/3", 0.4196]], "relaxed_in": "r²SCAN", "starting_structure": "a calculated one from the Open Quantum Materials Database"}, "values": {"sites": {"La": {"Vzz_1e21_V_per_m2": 13.2, "asymmetry": 0.0, "isotope": "139La", "quadrupole_coupling_size_MHz": 65.7, "highest_NQR_line_MHz": 14.1}, "Cu": {"Vzz_1e21_V_per_m2": -9.1, "asymmetry": 0.0, "Vzz_axis": "along c (towards a neighbouring O)", "isotope": "63Cu", "quadrupole_coupling_size_MHz": 48.4, "highest_NQR_line_MHz": 24.2}, "In": {"Vzz_1e21_V_per_m2": 12.4, "asymmetry": 0.0, "isotope": "115In", "quadrupole_coupling_size_MHz": 232, "highest_NQR_line_MHz": 38.6}, "O1": {"Vzz_1e21_V_per_m2": 5.31, "asymmetry": 0.0, "isotope": "17O", "quadrupole_coupling_size_MHz": 3.29, "highest_NQR_line_MHz": 0.986}, "O2": {"Vzz_1e21_V_per_m2": -0.6, "asymmetry": 0.0, "isotope": "17O", "quadrupole_coupling_size_MHz": 0.369, "highest_NQR_line_MHz": 0.111}}}, "ground_state": {"method": "r²SCAN", "program": "dft", "energy_above_hull_meV_per_atom": 131, "magnetic_order": "none"}, "notes_on_the_results": {"notes": ["By Löwdin's projections, Cu's d orbitals hold 9.62 electrons, and dxy + dx²−y² − (dxz + dyz)/2 − dz² is +0.33, with z along the axis of Vzz. These counts move charge from anions to cations, so they compare only between sites with like neighbours, and to about 0.03 electron. A positive imbalance makes Vzz more positive, but uneven p orbitals, which aren't counted, often outweigh it."]}, "run_times": {"this_property": ["r²SCAN single point with electric field gradients (8 atoms, 400 k-points): 7 s on 4 vCPUs (AMD EPYC).", "r²SCAN single point (8 atoms, 400 k-points): 14 s on 4 vCPUs (AMD EPYC).", "Together these used 84 vCPU-seconds."]}}